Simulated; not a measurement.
{"formula": "Sc2O3", "space_group": "Ia-3", "property": "an insulator's gap by self-consistent GW, with excitons in the screening", "method": {"name": "QSGW with the vertex, starting from the crystal as relaxed in r²SCAN", "program": "VASP 6.6.1; our DFT code", "as_run": ["QSGW with the vertex, by VASP on top of our DFT code's G₀W₀, on the structure that r²SCAN relaxed in our DFT code, without spin–orbit coupling or phonons. Starting from HSE06, the levels and orbitals are iterated in both G and the screening, first plainly and then with the attraction between electrons and holes in the screening."], "by_quantity": ["band gap, least direct gap: QSGW with the vertex"], "in_general": "Quasiparticle self-consistent GW, with a vertex that adds the attraction between electrons and holes to its screening, and so removes most of plain QSGW's excess. A like method missed measured gaps by 0.3 eV on average over 101 crystals (Großmann and colleagues, 2025). Spin–orbit coupling and phonons, which both narrow gaps, are left out. Our DFT code calculates the first step and VASP the further cycles. Our own scripts extrapolate the first step in plane waves and k-points, add the cycles' change, corrected for their coarse mesh, and interpolate onto denser bands.", "caveats": ["The vertex's step is from 2 k-points, with 144 filled bands and 34 empty ones. The numerical error is about ±0.54 eV, its largest part from the vertex's bands and cycles."]}, "notes": ["QSGW with the vertex, by VASP on top of our DFT code's G₀W₀, on the structure that r²SCAN relaxed in our DFT code, without spin–orbit coupling or phonons. Starting from HSE06, the levels and orbitals are iterated in both G and the screening, first plainly and then with the attraction between electrons and holes in the screening.", "The attraction between electrons and holes makes the electrons screen more strongly, and that is what narrows the gap."], "caution": "Some of these results are doubtful; see the notes after them.", "structure": {"cell": {"a": 9.836}, "sites": [["Sc", "8a", 0, 0, 0], ["Sc", "24d", 0.2859, 0, 0.25], ["O", "48e", 0.0955, 0.1415, 0.6311]], "relaxed_in": "r²SCAN", "starting_structure": "a measured one from the Crystallography Open Database"}, "values": {"band_gap_by_QSGW_with_the_vertex_in_eV": 7.74, "least_direct_gap_by_QSGW_with_the_vertex_in_eV": 7.74}, "notes_on_the_results": {"notes": ["Band gap by QSGW with the vertex: 7.74 eV, direct, at Γ. Other k-points, in another valley or along a flat band, lie so near an edge in energy that whether the gap is direct is too close to tell.", "Between the two edge states HSE06 gives a gap of 5.69 eV, one step of GW from it gives 7.01, QSGW gives 7.90 and QSGW with the vertex gives 7.74."], "on_the_method": {"uncertainty_of_the_calculation": {"band gap": "0.54 eV"}}}, "run_times": {"this_calculation": ["Our DFT code, G₀W₀@HSE06 quasiparticle energies with their ground state, 2 runs (40 atoms, 1,240 bands, 100 eV screening cutoff): 13 min (2×2×2 k-mesh) and 59 min (16 k-points) on 16 vCPUs (AMD EPYC).", "Our DFT code, G₀W₀@r²SCAN quasiparticle energies with their ground state, 2 runs (40 atoms, 1 k-point): 1.7 min (1,240 bands, 100 eV screening cutoff) and 3.6 min (1,322 bands, 105 eV screening cutoff) on 4 vCPUs (AMD EPYC).", "Our DFT code, G₀W₀@r²SCAN quasiparticle energies with their ground state (40 atoms, 1 k-point, 2,450 bands, 165 eV screening cutoff): 3.5 min on 16 vCPUs (AMD EPYC).", "Our DFT code, G₀W₀@r²SCAN quasiparticle energies with their ground state (40 atoms, 1 k-point, 4,689 bands, 260 eV screening cutoff): 7.9 min on 60 vCPUs (AMD EPYC).", "Our DFT code, r²SCAN single point with band energies (40 atoms, 3×3×3 k-mesh, bands at 1 k-point): 9 s on 4 vCPUs (AMD EPYC)."]}}